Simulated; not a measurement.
{"formula": "Sc3MgN", "space_group": "Cm", "property": "magnetic moments under pressure", "method": {"name": "r²SCAN, from cells of slightly less and more volume with the shape and atoms relaxed, at 0 K", "program": "dft", "known_error": "In our tests of r²SCAN on three strongly magnetic metals, the net moment's fall with pressure was within 12% of the measured one in two of them, but three times too small in YFe₂, and in 29 crystals whose d ln m/d ln V was 1 or more, another meta-GGA found no magnetic order in half, and typically differed by a factor of two in the rest."}, "notes": ["The remaining notes are on the crystal's structure and ground state.", "r²SCAN can give a metal moments that are too large, or that the real one lacks, and can choose the wrong order."], "values": {"log_moment_slope_with_log_volume": 0.84, "hydrostatic_bulk_modulus_GPa": 73.3}, "structure": {"cell": {"a": 21.95, "b": 3.231, "c": 5.545, "beta": 104.13}, "sites": [["Sc", "2a", 0, 0, 0], ["Sc", "2a", 0.114, 0, 0.7717], ["Sc", "2a", 0.2459, 0, 0.5394], ["Sc", "2a", 0.367, 0, 0.0162], ["Sc", "2a", 0.4982, 0, 0.494], ["Sc", "2a", 0.6144, 0, 0.2772], ["Mg", "2a", 0.7411, 0, 0.0369], ["Mg", "2a", 0.872, 0, 0.5266], ["N", "2a", 0.0565, 0, 0.3873], ["N", "2a", 0.5579, 0, 0.8859]], "relaxed_in": "r²SCAN", "starting_structure": "a calculated one from the Alexandria database"}, "ground_state": {"method": "r²SCAN", "program": "dft", "energy_above_hull_meV_per_atom": 62, "magnetic_order": "ferromagnetic"}, "notes_on_the_results": {"notes": ["With 2% less and more volume (steps of 0.02 in ln V), and the shape and atoms relaxed, in the same magnetic order, the pressure changes by +1.52 and −1.41 GPa, which is a bulk modulus of 73.3 GPa. Each 1% of volume changes a by 0.40%, b by 0.29% and c by 0.29%, and the angles too.", "The integral of the spin density's size, which is 0.29 μB per atom, changes by −1.71% when squeezed and by +1.65% when stretched, so d ln m/d ln V is 0.84. The net moment changes by −0.024 and +0.019 μB per formula unit.", "The remaining notes are on the crystal's structure and ground state.", "The crystal lies 62 meV per atom above another structure of this formula, one from Alexandria in space group Pm-3m."]}, "run_times": {"this_property": ["r²SCAN relaxation in a fixed cell, 7 runs (10 atoms, 512 k-points, spin-polarised): from 2.6 min (2 steps) to 5.7 min (4 steps) on 16 vCPUs (Intel Xeon), summing to 30 min."]}}